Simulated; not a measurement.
{"formula": "MgIn2O4", "space_group": "Imma", "property": "dielectric response", "method": {"name": "r²SCAN perturbation theory, at 0 K", "program": "dft", "known_error": "In our tests against measurements, in r²SCAN, electronic permittivities of main-group and closed-shell compounds were typically 4% too high (65 crystals), and static ones under 20 were 4% off (85, mostly measured at room temperature)."}, "notes": ["The indices and the reflectance, at normal incidence, hold well below the gap and above the vibrations, and the polarisability is by Clausius and Mossotti's relation. A single permittivity is a mean over directions, and the single index and the reflectance follow from the mean electronic permittivity. The principal indices are listed lowest first, and the birefringence is their spread.", "Tensors have x along a and y in the plane of a and b, and a Born tensor is that of the atom at its site's listed position, with a row for each direction of the field. An element's sites are numbered in the structure's order.", "The listed frequencies are harmonic, at Γ and transverse, with each degenerate set given once. Stability away from Γ wasn't calculated.", "The remaining notes are on the crystal's structure and ground state.", "The gap of an oxide of Zn, Cd, In or tetravalent Sn in r²SCAN is often half the real one."], "structure": {"cell": {"a": 6.241, "b": 6.357, "c": 8.847}, "sites": [["Mg", "4c", 0.25, 0.25, 0.25], ["In", "4a", 0, 0, 0], ["In", "4e", 0, 0.25, 0.6308], ["O", "8h", 0, 0.0241, 0.2428], ["O", "8i", 0.2358, 0.25, 0.0119]], "relaxed_in": "r²SCAN", "starting_structure": "a calculated one from the Materials Project"}, "values": {"static_permittivity": 10.2, "electronic_permittivity": 3.99, "ionic_permittivity": 6.19, "refractive_index": 2.0, "principal_refractive_indices": [1.98, 2.0, 2.011], "birefringence": 0.03, "reflectance_below_the_gap": 0.111, "electronic_polarisability_Å3_per_formula_unit": 10.5, "static_permittivity_tensor": [[10.8, 0, 0], [0, 9.84, 0], [0, 0, 9.9]], "electronic_permittivity_tensor": [[3.92, 0, 0], [0, 4.04, 0], [0, 0, 4.0]], "born_charges_e": [{"site": "Mg", "mean": 2.16, "tensor": [[2.05, 0, 0.13], [0, 2.29, 0], [0.17, 0, 2.15]]}, {"site": "In1", "mean": 3.19, "tensor": [[3.02, 0, 0], [0, 3.36, -0.25], [0, -0.24, 3.19]]}, {"site": "In2", "mean": 3.06, "tensor": [[3.27, 0, 0], [0, 2.84, 0], [0, 0, 3.08]]}, {"site": "O1", "mean": -2.04, "tensor": [[-1.7, 0, 0], [0, -2.19, 0.36], [0, 0.34, -2.24]]}, {"site": "O2", "mean": -2.16, "tensor": [[-2.47, 0, 0.36], [0, -2.05, 0], [0.39, 0, -1.97]]}], "infrared_active_frequencies_cm-1": [111, 130, 142, 157, 167, 216, 326, 331, 351, 357, 369, 375, 380, 409, 422, 469, 538, 539, 543, 648], "permittivity_that_each_adds": [0.11, 0.01, 0.27, 0.0, 0.67, 0.07, 0.74, 0.19, 0.0, 0.08, 0.98, 1.54, 0.43, 0.09, 0.11, 0.0, 0.34, 0.37, 0.18, 0.0], "other_optical_frequencies_cm-1": [113, 131, 141, 149, 261, 273, 292, 321, 328, 347, 360, 422, 444, 450, 472, 536, 542, 574, 666], "highest_polar_longitudinal_frequency_cm-1": 656}, "ground_state": {"method": "r²SCAN", "program": "dft", "energy_above_hull_meV_per_atom": 33, "magnetic_order": "none"}, "notes_on_the_results": {"notes": ["Of the 6.19 that the ions add to the mean permittivity, 1.54 comes from the vibration at 375 cm⁻¹ (kinetic energy 73% O, 14% Mg and 13% In), 0.98 from that at 369 cm⁻¹ (52% O, 37% Mg and 10% In) and 0.74 from that at 326 cm⁻¹ (43% Mg, 39% O and 18% In). The lowest vibration that adds 0.1 or more is at 111 cm⁻¹ (82% In and 11% O), and adds 0.11. The polar vibrations' mean frequency, weighted by what each adds and taken over inverse squares, is 272 cm⁻¹.", "The lowest optical vibration's kinetic energy is 82% In and 11% O, and the highest one's 100% O.", "The structure's symmetry forbids piezoelectricity."]}, "run_times": {"this_property": ["r²SCAN DFPT Γ-point phonons, permittivity and Born charges with their ground state (14 atoms, 108 k-points, further k-points of its own for the field's response): 5 s on one H100 GPU."]}}